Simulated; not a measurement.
{"formula": "Cs2Cu3SnF12", "space_group": "R-3m", "property": "band gap", "method": {"name": "HSE06, without phonons or spin–orbit coupling, but for the values that name the coupling", "program": "dft", "known_error": "In our tests on 44 magnetic insulators of 3d metals, HSE06 missed the measured gap, mostly an edge of absorption, by 0.7 eV on average, and was usually too wide."}, "notes": ["The least direct gap is taken within one spin.", "Excitations within a partly filled d shell can absorb light far below this gap.", "That is with the moments along c, and is only an estimate, since a magnet's band edges may be other states in the two methods.", "Coordinates of k are in the reciprocal axes of the conventional cell.", "The remaining notes are on the crystal's structure and ground state.", "r²SCAN can choose the wrong magnetic order, or give one to a crystal that really has none."], "caution": "The crystal's structure or ground state is in some doubt; see the notes after the results.", "structure": {"cell": {"a": 7.103, "c": 20.447}, "sites": [["Cs", "6c", 0, 0, 0.3935], ["Cu", "9d", 0.5, 0, 0.5], ["Sn", "3a", 0, 0, 0], ["F", "18h", 0.13, 0.87, 0.1825], ["F", "18h", 0.1335, 0.8665, 0.9462]], "relaxed_in": "r²SCAN", "starting_structure": "a calculated one from the Materials Project"}, "values": {"band_gap_eV": 4.67, "gap_type": "indirect, but nearly direct", "valence_top_at": "Γ", "conduction_bottom_at": "zone-boundary point k = (0, 0, 1.5)", "least_direct_gap_eV": 4.68, "least_direct_gap_at": "Γ", "band_gap_with_spin_orbit_eV": 4.66, "sizes_of_the_largest_moments_within_atomic_spheres_μB": {"Cu": 0.82}}, "measured": ["Measured on Cs2Cu3SnF12 (monoclinic low-temperature phase, P21/c): ordered moment 0.52 μB (for Cu, 10 K, neutron powder diffraction)."], "ground_state": {"method": "r²SCAN", "program": "dft", "energy_above_hull_meV_per_atom": 0, "band_gap_eV": 1.26, "band_gap_with_spin_orbit_eV": 1.26, "magnetic_order": "ferrimagnetic", "kind_of_order_is_decided_in_this_method": false}, "notes_on_the_results": {"notes": ["Both edges belong to the minority spin.", "The gap with spin–orbit coupling is HSE06's, less the 0.01 eV that the coupling takes from the gap in r²SCAN on this structure.", "The remaining notes are on the crystal's structure and ground state.", "The magnetic order is undecided, since the lowest states are too close to rank with confidence.", "The gap depends on the order: in r²SCAN and on the same k-points, another state, with opposed spins and no net moment, has a gap that is 0.19 eV wider.", "A non-collinear magnetic order, of which none was calculated, is likely to be lower.", "In its magnetic order, a distortion shifts atoms by up to 0.02 Å, which is averaged out in the structure that is given."]}, "run_times": {"this_property": ["HSE06 single point with band energies (18 atoms, 3×3×3 k-mesh, bands at 5 k-points, spin-polarised): 62 s on 16 vCPUs (AMD EPYC)."]}}